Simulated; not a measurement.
{"formula": "Mg2Al2S5", "space_group": "P-3m1", "property": "Seebeck coefficient against doping and temperature", "of": {"carriers": "electrons"}, "method": {"name": "Boltzmann equation at a constant relaxation time, on HSE06's bands with spin–orbit coupling, as our own script fitted them to its levels and r²SCAN's", "program": "The DFT code and BoltzTraP2 26.3.1", "known_error": "In our only tests with gaps over 1 eV in r²SCAN, on three oxides and TiCoSb, whose gaps reach 2.2 eV, it fell short of all 14 measured coefficients, typically by a third. Our checks add no k-points between the lines that a note describes, so a value can occasionally be off by several times what they show, above all where many bands cross near an edge, as in a supercell."}, "notes": ["Each mass is that of one parabolic band with as many electrons and the same conductivity or Seebeck coefficient.", "The values without an axis are for grains of all orientations side by side.", "While one sign of carrier conducts, the coefficient depends on how the relaxation time changes with energy, and not on its length. The second set of values has scattering in proportion to the density of states, which in doped crystals missed measurements by more, nearly always falling short, and sometimes had the wrong sign.", "Doping only moves the Fermi level in the static crystal's bands, which is crude at 10²¹ per cm³. Phonon drag and polarons are left out, and whether the crystal can be so doped or so heated isn't calculated.", "The remaining notes are on the crystal's structure and ground state.", "The gap in r²SCAN+rVV10 is typically 20 to 30% too narrow, by our tests."], "structure": {"cell": {"a": 3.683, "c": 15.205}, "sites": [["Mg", "2d", "1/3", "2/3", 0.0992], ["Al", "2d", "1/3", "2/3", 0.6692], ["S", "1a", 0, 0, 0], ["S", "2d", "1/3", "2/3", 0.3934], ["S", "2d", "1/3", "2/3", 0.811]], "relaxed_in": "r²SCAN+rVV10", "starting_structure": "a calculated one, made by putting other elements into a structure from the Materials Project or the Crystallography Open Database and relaxing it with the learned potential PET-OMat"}, "values": {"net_doping_per_cm3": [1e+18, 1e+19, 1e+20, 1e+21], "seebeck_coefficient_microvolt_per_K": {"300 K": [-534, -338, -161, -49], "600 K": [-639, -442, -251, -90], "900 K": [-694, -496, -300, -121]}, "seebeck_coefficient_with_scattering_by_density_of_states_microvolt_per_K": {"300 K": [-476, -280, -106, -43], "600 K": [-576, -379, -194, -74], "900 K": [-641, -444, -253, -101]}, "seebeck_coefficient_by_axis_microvolt_per_K": {"a": {"300 K": [-538, -342, -166, -50], "600 K": [-645, -447, -256, -91], "900 K": [-698, -500, -304, -123]}, "c": {"300 K": [-502, -305, -119, -7], "600 K": [-574, -376, -182, -30], "900 K": [-618, -420, -224, -56]}}, "conductivity_over_relaxation_time_1e18_per_ohm_m_s": {"300 K": [0.063, 0.63, 6.2, 57], "600 K": [0.06, 0.6, 6.0, 57], "900 K": [0.059, 0.59, 5.8, 56]}, "conductivity_over_relaxation_time_by_axis_1e18_per_ohm_m_s": {"a": {"300 K": [0.083, 0.83, 8.3, 84], "600 K": [0.083, 0.83, 8.3, 83], "900 K": [0.083, 0.83, 8.3, 82]}, "c": {"300 K": [0.022, 0.21, 1.8, 5.0], "600 K": [0.014, 0.14, 1.2, 4.8], "900 K": [0.0098, 0.097, 0.89, 4.5]}}, "fermi_level_above_the_conduction_band_bottom_eV": {"300 K": [-0.09, -0.03, 0.05, 0.22], "600 K": [-0.25, -0.13, 0.0, 0.22], "900 K": [-0.42, -0.24, -0.06, 0.21]}, "conductivity_mass_in_electron_masses": {"300 K": [0.45, 0.45, 0.46, 0.49], "600 K": [0.47, 0.47, 0.47, 0.49], "900 K": [0.48, 0.48, 0.48, 0.5]}, "seebeck_mass_in_electron_masses": {"300 K": [1.4, 1.4, 1.5, 1.6], "600 K": [1.5, 1.6, 1.6, 1.6], "900 K": [1.6, 1.6, 1.6, 1.5]}, "highest_power_factor_over_relaxation_time_1e10_W_per_m_K2_s": {"300 K": 19, "600 K": 52, "900 K": 86}, "doping_at_that_power_factor_per_cm3": {"300 K": 4e+20, "600 K": 5e+20, "900 K": 7e+20}, "seebeck_coefficient_at_that_power_factor_microvolt_per_K": {"300 K": -90, "600 K": -137, "900 K": -152}, "with_a_coefficient_of_at_least_100_microvolt_per_K": {"highest_power_factor_over_relaxation_time_1e10_W_per_m_K2_s": {"300 K": 19}, "doping_at_that_power_factor_per_cm3": {"300 K": 3e+20}, "seebeck_coefficient_at_that_power_factor_microvolt_per_K": {"300 K": -102}}, "gap_of_these_bands_eV": 2.9}, "ground_state": {"method": "r²SCAN+rVV10", "program": "dft", "energy_above_hull_meV_per_atom": 29, "magnetic_order": "none"}, "notes_on_the_results": {"notes": ["The bands are r²SCAN's, corrected by a fit to HSE06's own levels at 55 k-points. Near the edges the fit misses a point that is left out of it by about 1 meV, on average.", "The bands have a gap of 2.90 eV, against a gap of 2.44 eV in r²SCAN with spin–orbit coupling.", "The sums count the calculated bands' states within 1.2 eV of the band edges, with BoltzTraP2's limit on the Fermi function's argument (fd._FD_XMAX) set to 60. For the second set, our script finds the mean squared velocity at each energy in bins of 0.005 meV, on up to eight randomly shifted k-meshes.", "BoltzTraP2 interpolated the bands from 246 k-points that symmetry leaves distinct, and misses further points near the edges by about 4 meV. The crystal's lattice planes lie up to 15.2 Å apart, so each k-point near a band edge was put on a line of 12 across the zone, at right angles to those planes. As a check, the sums were repeated with lines of half as many, and with a Fourier series that is smoother from one line to the next, each time with other random shifts. That changes the given tables of Seebeck coefficients and conductivities by 4% or less, with a coefficient's size taken as at least 86 μV/K and at most 500.", "The highest power factor is sought among the dopings of 10¹⁷ to 10²¹ per cm³ that give the coefficient the carriers' own sign, and leave the Fermi level within 0.5 eV of the gap. At 300 K its coefficient is under 100 μV/K in size, so the carriers' own conduction of heat would leave a poor thermoelectric."]}, "run_times": {"this_property": ["r²SCAN single point, 2 runs (9 atoms): 6 s (300 k-points) and 8 s (72 k-points) on 4 vCPUs (AMD EPYC).", "r²SCAN single point with band energies, 2 runs (9 atoms, 72 k-points): 7 s (bands at 26 k-points) and 11 s (bands at 74 k-points) on 4 vCPUs (AMD EPYC).", "r²SCAN+SOC single point with band energies, 3 runs (9 atoms, 72 k-points): from 7 s (bands at 36 k-points) to 22 s (bands at 83 k-points) on 16 vCPUs (Intel Xeon), summing to 41 s.", "r²SCAN+SOC single point with band energies (9 atoms, 72 k-points, bands at 7 k-points): 15 s on 4 vCPUs (Intel Xeon).", "Gaussian-process model of a hybrid's correction to the bands, 3 runs: 2 s each on 4 vCPUs (Intel Xeon), summing to 6 s.", "HSE06+SOC single point with band energies, 2 runs (9 atoms, 36 k-points, light settings): 89 s (bands at 28 k-points) and 92 s (bands at 20 k-points) on 16 vCPUs (Intel Xeon).", "r²SCAN+SOC single point with band energies (9 atoms, 72 k-points, bands at 107 k-points): 14 s on 16 vCPUs (Intel Xeon).", "BoltzTraP2, band interpolation and Boltzmann transport, 3 runs (9 atoms, 10 bands): from 26 s (246 irreducible k-points) to 35 s (168 irreducible k-points) on 4 vCPUs (AMD EPYC), summing to 89 s.", "Together these used 72 vCPU-minutes."]}}